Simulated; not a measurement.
{"formula": "Cu2Ga2Te3Se", "space_group": "C2", "property": "band gap", "method": {"name": "HSE06, without phonons or spin–orbit coupling, but for the values that name the coupling", "program": "dft", "known_error": "In our tests on 80 compounds of Cu or Ag, HSE06 missed the measured gap by 0.35 eV on average, and was usually too narrow."}, "notes": ["The change that spin–orbit coupling makes to the gap is from HSE06 made self-consistent with it."], "values": {"band_gap_eV": 1.34, "gap_type": "direct", "valence_top_at": "Γ", "conduction_bottom_at": "Γ", "least_direct_gap_eV": 1.34, "band_gap_with_spin_orbit_eV": 1.15, "least_direct_gap_with_spin_orbit_eV": 1.15}, "structure": {"cell": {"a": 13.084, "b": 5.904, "c": 5.892, "beta": 116.37}, "sites": [["Cu", "4c", 0.1186, 0, 0.855], ["Ga", "4c", 0.1218, 0.4757, 0.3821], ["Te", "2a", 0, 0.7454, 0], ["Te", "4c", 0.2498, 0.736, 0.7638], ["Se", "2b", 0, 0.2333, 0.5]], "relaxed_in": "r²SCAN+rVV10", "starting_structure": "a calculated one from the Open Quantum Materials Database"}, "ground_state": {"method": "r²SCAN+rVV10", "program": "dft", "energy_above_hull_meV_per_atom": 12, "band_gap_eV": 0.69, "band_gap_with_spin_orbit_eV": 0.56, "magnetic_order": "none"}, "run_times": {"this_property": ["HSE06 single point with band energies (8 atoms, 75 k-points, bands at 1 k-point): 89 s on 16 vCPUs (AMD EPYC).", "HSE06 single point (8 atoms, 16 k-points): 53 s on 16 vCPUs (Intel Xeon).", "HSE06+SOC single point (8 atoms, 16 k-points): 91 s on 16 vCPUs (AMD EPYC).", "Together these used 62 vCPU-minutes."]}}